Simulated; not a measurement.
{"formula": "Sc5Sn2Ge2", "space_group": "Cmce", "property": "relaxed structure and formation energy", "method": {"name": "r²SCAN", "program": "dft", "known_error": "On alloys and other crystals with few anions or none in our tests, it missed measured formation enthalpies by 0.05 eV per atom and volumes by 1.5% on average. Its competing phases and elements may have used any of our builds. Put on one zero, their energies agreed within 0.13 meV per atom in nine of ten, but about one magnetic run in fifty ended in another state."}, "notes": ["A learned potential took the relaxation's first steps, and DFT finished it. No distortion of lower symmetry was looked for, except any that an order of spins or orbitals brings, so the crystal may be unstable against one.", "The values with spin–orbit coupling rest on a further run, with no atom moved. All the others leave it out.", "The hull is built from a list of measured and predicted phases of these elements, in the same method. Most of those were relaxed by a learned potential and then loosely by DFT, which in a few left the potential's cell as it was.", "In our tests the cohesive energies of 22 transition metals missed by 0.4 eV per atom on average, and a compound carries its elements' errors in proportion.", "The states at the Fermi level are averaged over about 0.1 eV.", "A label such as Sc1 counts that element's sites, in the structure's order.", "The formation energy is relative to hcp Sc (ferromagnetic in r²SCAN, unlike the real metal; the moments lower that metal by about 40 meV per Sc atom), grey Sn and diamond Ge.", "Our list of phases has no other structure of this formula, so none was compared.", "r²SCAN puts grey tin, the reference for Sn, about 0.1 eV per atom too far below white tin, the metal (against the real difference in Mehl et al., arXiv:2010.07168). So a metal's formation energy can be about 0.1 eV too high for each Sn atom, as our fit to measured intermetallics also finds, with a wide scatter. That changes its energy above the hull only where elemental Sn is a competing phase."], "values": {"formation_energy_eV_per_atom": -0.832, "energy_above_hull_meV_per_atom": 0, "cohesive_energy_eV_per_atom": 4.66, "band_gap_eV": 0.0, "states_at_fermi_level_per_eV_per_atom": 0.35, "unenhanced_sommerfeld_coefficient_mJ_per_K2_per_mol_of_atoms": 0.81, "density_g_per_cm3": 5.09, "volume_Å3_per_atom": 22.0, "magnetic_order": "none", "formation_energy_with_spin_orbit_eV_per_atom": -0.833, "band_gap_with_spin_orbit_eV": 0.0, "states_at_fermi_level_with_spin_orbit_per_eV_per_atom": 0.35, "dimensions_of_bonding": 3, "is_polar": false, "nearest_neighbours_Å": {"Sc–Ge": 2.74, "Sc–Sn": 2.92}, "neighbours": {"Sc1": "4 Ge (2 at 2.87 and 2 at 2.88 Å), 2 Sn at 3.02 Å and 8 Sc (4 at 3.30 and 4 at 3.32 Å)", "Sc2": "3 Ge (1 at 2.74, 1 at 2.89 and 1 at 2.91 Å), 3 Sn (1 at 2.92, 1 at 3.02 and 1 at 3.03 Å) and 4 Sc at 3.30 to 3.61 Å", "Sn": "7 Sc (2 at 2.92, 3 at 3.02 and 2 at 3.03 Å)", "Ge": "8 Sc at 2.74 to 2.91 Å and 1 Ge at 2.91 Å"}, "shortest_distances_of_other_pairs_Å": {"Sn–Sn": 3.87}, "lowest_mixture_of_other_formulas": [{"formula": "Sc6Sn5", "space_group": "Ibam", "share_of_atoms": 0.489, "formation_energy_eV_per_atom": -0.729, "structure_is_from": "the Materials Project"}, {"formula": "Sc4Ge3", "space_group": "I-43d", "share_of_atoms": 0.311, "formation_energy_eV_per_atom": -0.928, "structure_is_from": "OQMD"}, {"formula": "Sc5Ge4", "space_group": "Pnma", "share_of_atoms": 0.2, "formation_energy_eV_per_atom": -0.927, "structure_is_from": "the Materials Project"}], "energy_above_that_mixture_meV_per_atom": -1}, "structure": {"cell": {"a": 14.34, "b": 7.464, "c": 7.399}, "sites": [["Sc", "4a", 0, 0, 0], ["Sc", "16g", 0.126, 0.1658, 0.334], ["Sn", "8d", 0.2106, 0, 0], ["Ge", "8f", 0, 0.1387, 0.638]], "relaxed_in": "r²SCAN", "before_relaxation": {"source": "a calculated one from the Alexandria database", "space_group": "Cmce", "cell": {"a": 14.389, "b": 7.469, "c": 7.402}, "sites": [["Sc", "4a", 0, 0, 0], ["Sc", "16g", 0.1258, 0.168, 0.3321], ["Sn", "8d", 0.2119, 0, 0], ["Ge", "8f", 0, 0.1366, 0.6364]]}}, "notes_on_the_results": {"notes": ["The relaxed crystal is itself among the listed phases, one from Alexandria.", "No lower state came from starting with parallel spins."]}, "run_times": {"relaxation_and_ground_state": ["The learned potential PET-MAD, first guess at the structure, which DFT may not use (18 atoms): 14 s on 4 vCPUs (Intel Xeon).", "r²SCAN single point, 2 runs (18 atoms): 11 s (3×3×3 k-mesh, spin-polarised) and 15 s (90 k-points, light settings) on 4 vCPUs (AMD EPYC).", "r²SCAN single point, 3 runs (18 atoms): from 13 s (90 k-points, spin-polarised, light settings) to 16 s (256 k-points) on 16 vCPUs (AMD EPYC), summing to 43 s.", "r²SCAN relaxation (18 atoms, 90 k-points, 5 steps): 16 s on 16 vCPUs (AMD EPYC).", "r²SCAN single point with band energies (18 atoms, 128 k-points, bands at 127 k-points): 22 s on 16 vCPUs (AMD EPYC).", "r²SCAN single point with density of states (18 atoms, 48 k-points, 384-point k-mesh for the density of states): 17 s on 16 vCPUs (AMD EPYC).", "r²SCAN+SOC single point with density of states (18 atoms, 48 k-points, 384-point k-mesh for the density of states): 53 s on 16 vCPUs (AMD EPYC).", "Together these used 43 vCPU-minutes."]}}